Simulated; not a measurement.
{"property": "core-level binding energies and their shifts (XPS)", "surface": "bare NiAl(110)", "species": "TiBr4 (titanium tetrabromide), adsorbed whole. Its Ti is bonded to 1 Ni of the surface; 4 of its Br are each bonded to 1 Al of the surface.", "structure_from": "r²SCAN+rVV10 in our DFT code relaxed it, after a search with a learned potential. It's the lowest structure found in which the adsorbate stays whole, and its reactions, which may lead lower, weren't searched for. In that functional it lies at -1.89 eV from the clean slab and the free adsorbate.", "series": ["Core levels after adsorption of compounds of Ti on bare NiAl(110), changing the ligands", "Core levels after adsorption of TiBr4 on bare silicides and aluminides, changing the compound"], "slab": "The slab was cut from the bulk crystal, with 4 atomic layers. The lowest 2 are held at the bulk's places. Here its cell has 32 Ni, 32 Al, Ti and 4 Br in all, on 0.92 nm², which makes 1.08 of the added species per nm².", "definition": "A binding energy is the energy that takes one electron out of that atom's core shell, with the other electrons relaxed and the nuclei held, as in the main line of an X-ray photoelectron spectrum (XPS). It counts from the Fermi level. For a shift from a gas, the clean face's work function is added. A shift is this line less the other, so that a positive one is a higher binding energy. Its initial-state part is the change in the depth of the shell's Kohn–Sham level without a hole, and its final-state part is the rest, which is negative where the hole is better screened. Satellites, multiplets and vibrations are left out.", "method": "Plane-wave PAW DFT in VASP 6.6.1, in r²SCAN, RPBE and PBEsol, all on that one structure, with a cutoff of 450 eV, real-space projectors, Gaussian smearing of 0.15 eV, a Γ-centred 3×3 mesh, and the Coulomb kernel cut off across the vacuum. The PAW files are Ni, Al_GW, Ti_sv and Br_GW. Each energy is the difference of two self-consistent total energies, with and without the hole (ΔSCF). The hole is spherical and has no spin, and the rest of the core is frozen. The runs have no spin. The electron goes to the Fermi level. Our own classical correction, for a charge and its mirror image with the calculated dipole, takes out the repulsion of the hole's periodic images. Charges are Bader's, from critic2, and count the hole's own. They're only a rough guide to a shift, since a hole makes its atom's basin swell, and the border between two atoms of one element moves easily. So a species' gain of Bader electrons overstates what the hole draws from the slab, most of all where its atom is bonded to the surface. A bond here is a distance within about 0.4 Å of the sum of two covalent radii.", "scale": "The calculation gives only differences, so each functional is made to match one measured line of each element, which no shift depends on: Ti 2p3/2 at 453.8 eV from the Fermi level in titanium (as given by the X-Ray Data Booklet); Br 3d5/2 at 77.36 eV in HBr gas (as given by Beach, 1985); Ni 2p3/2 at 852.8 eV from the Fermi level in NiAl (as given by Hsu et al., 1988); Al 2p3/2 at 72.7 eV from the Fermi level in aluminium (as given by Preobrajenski et al., 2021).", "known_errors": "Our lab check was on faces of metals, clean and with atoms or small molecules. r²SCAN missed 19 measured shifts of the substrate's own top atoms by 0.07 eV on average, or 20% of their mean size (RPBE by 0.06 eV and PBEsol by 0.06 eV), and by 0.1 at most, and had the right sign in 15 of the 15 of 0.2 eV or more. It missed 34 binding energies by 0.20 eV on average, or 0.05% (RPBE by 0.26 eV and PBEsol by 0.27 eV), and by 0.7 at most. In a change of those from one species or surface to another it missed by 0.29 eV, or 23% of the changes' mean size. That met our own marks. It had no case like this one, with such a species on this sort of substrate, so these values' errors may be larger. A transition metal's own line in a compound is less sure: r²SCAN missed 6 measured shifts of Ti, Cr, Fe and Co between gases by 0.45 eV on average, or 18% (HSE06 by 0.30 eV). The scale of Ti and Al is set in a metallic crystal, and carries over to other materials less well. On such scales r²SCAN's binding energies of gases were off from measurements by -0.1 to +0.1 eV for Sn, -1.2 to -0.3 eV for Ti, -1.1 to -0.3 eV for Cr, +0.3 to +0.4 eV for Fe and +0.2 to +0.9 eV for Co (at most 0.3%), and no other element was tested. A distance between such a line and another element's has that error too, and shifts between like compounds should be surer. On the molecules by which we chose the PAW files, r²SCAN's shifts differed on average from those of all-electron PySCF, whose whole core relaxes, by 0.09 eV for Ti (3%; 3 molecules; 0.10 eV in the final-state part alone), 0.08 eV for Br (3%; 4 molecules; 0.01 eV in the final-state part alone), 0.08 eV for Ni (8%; 3 molecules; 0.23 eV in the final-state part alone) and 0.15 eV for Al (6%; 6 molecules; 0.09 eV in the final-state part alone). In tests on Al, Cu or Ru, a line moved by 0.02 eV on average and 0.07 at most with the holes twice as far apart, at the same coverage (6 holes, in PBEsol); by 0.01 eV on average and 0.02 at most with a finer k-mesh (6 holes, in PBEsol); by 0.04 eV on average and 0.14 at most with a cutoff of 600 eV and exact projectors (6 holes, in r²SCAN). At the top of a tall species the holes' distance moved one by 0.11 eV. No thicker slab of a metal was tested. No shift of a surface species from a free molecule was checked against measurements, and such a one also has the error of the face's vacuum level. The lines are for this coverage, and include the field of the species in the other cells. In three PBEsol tests outside metals, a quarter of the coverage moved a line by 0.14 to 0.37 eV, or 14 to 27% of the species' change to the vacuum level. A line also depends on its structure: bonds 0.02 Å shorter moved one molecule's Hf 4f by 0.22 eV.", "substrate": {"about": "Its own lines are of a hole in a supercell of 128 atoms of the bulk crystal, at the slab's calculated lattice. The scales' crystals have lattices of their own, so even a pure metal's line can differ a little from the one that sets its scale.", "binding_energy_eV": {"Ni 2p3/2": {"r²SCAN": 852.87, "RPBE": 852.87, "PBEsol": 852.87}, "Al 2p3/2": {"r²SCAN": 72.42, "RPBE": 72.48, "PBEsol": 72.46}}, "clean_face's_work_function_eV": {"r²SCAN": 4.83, "RPBE": 4.62, "PBEsol": 4.81}, "work_function_with_the_species_in_r²SCAN_eV": 4.84}, "lines": [{"line": "Ti 2p3/2", "atom": "Ti1", "which_is": "Ti in TiBr4, bonded to 4 Br, and to Ni of the surface", "atoms_like_it_with_itself": 1, "bond_lengths_ang": {"Br": [2.53, 2.53, 2.53, 2.53], "surface Ni": [2.26]}, "height_over_the_clean_face's_outermost_heavy_atom_ang": 2.1, "doubt": "So cases with and without spin compare poorly.", "binding_energy_eV": {"RPBE": 454.9, "PBEsol": 454.89}, "shifts": [{"from": "free TiBr4's Ti bonded to 4 Br", "eV": {"RPBE": -4.22, "PBEsol": -4.06}, "initial-state_part_in_r²SCAN_eV": -0.89, "final-state_part_in_r²SCAN_eV": -3.41}], "in_r²SCAN": {"bader_charge_without_and_with_the_hole_e": [1.62, 1.24], "species'_gain_of_bader_electrons_with_the_hole": 1.26, "correction_for_the_hole's_images_already_included_eV": 0.0}}, {"line": "Br 3d5/2", "atom": "Br2", "which_is": "Br in TiBr4, bonded to Ti, and to Al of the surface", "atoms_like_it_with_itself": 4, "bond_lengths_ang": {"Ti": [2.53], "surface Al": [2.62]}, "height_over_the_clean_face's_outermost_heavy_atom_ang": 2.7, "binding_energy_eV": {"r²SCAN": 68.98, "RPBE": 69.03, "PBEsol": 69.03}, "shifts": [{"from": "free TiBr4's Br bonded to Ti", "eV": {"r²SCAN": -2.24, "RPBE": -2.31, "PBEsol": -2.21}, "initial-state_part_in_r²SCAN_eV": -0.07, "final-state_part_in_r²SCAN_eV": -2.17}], "in_r²SCAN": {"bader_charge_without_and_with_the_hole_e": [-0.66, -0.06], "species'_gain_of_bader_electrons_with_the_hole": 0.58, "correction_for_the_hole's_images_already_included_eV": -0.02}}, {"line": "Ni 2p3/2", "atom": "Ni3", "which_is": "surface Ni bonded to 6 Al and 4 Ni, and to Ti of the species", "atoms_like_it_with_itself": 1, "bond_lengths_ang": {"Al": [2.44, 2.44, 2.51, 2.51, 2.51, 2.51], "Ni": [2.79, 2.79, 2.89, 2.89], "species Ti": [2.26]}, "height_over_the_clean_face's_outermost_heavy_atom_ang": -0.1, "binding_energy_eV": {"r²SCAN": 853.46, "RPBE": 853.38, "PBEsol": 853.36}, "shifts": [{"from": "the substrate's own line", "eV": {"r²SCAN": 0.59, "RPBE": 0.51, "PBEsol": 0.49}, "initial-state_part_in_r²SCAN_eV": 0.68, "final-state_part_in_r²SCAN_eV": -0.09}], "in_r²SCAN": {"bader_charge_without_and_with_the_hole_e": [-2.07, -1.4], "correction_for_the_hole's_images_already_included_eV": 0.0}}, {"line": "Al 2p3/2", "atom": "Al4", "which_is": "surface Al bonded to 6 Ni and 4 Al, and to Br of the species", "atoms_like_it_with_itself": 4, "bond_lengths_ang": {"Ni": [2.47, 2.48, 2.51, 2.53, 2.6, 2.61], "Al": [2.88, 2.88, 2.99, 3.01], "species Br": [2.62]}, "height_over_the_clean_face's_outermost_heavy_atom_ang": 0.1, "binding_energy_eV": {"r²SCAN": 72.76, "RPBE": 72.81, "PBEsol": 72.8}, "shifts": [{"from": "the substrate's own line", "eV": {"r²SCAN": 0.34, "RPBE": 0.33, "PBEsol": 0.35}, "initial-state_part_in_r²SCAN_eV": 0.49, "final-state_part_in_r²SCAN_eV": -0.15}], "in_r²SCAN": {"bader_charge_without_and_with_the_hole_e": [1.69, 0.16], "correction_for_the_hole's_images_already_included_eV": 0.0}}], "agreement_of_the_functionals": {"shifts_whose_sign_they_agree_on": 4, "shifts_whose_sign_they_disagree_on": 0, "their_mean_span": "0.11 eV, or 6% of the shifts' mean size"}, "clean_face's_top_atoms'_binding_energies_in_r²SCAN_eV": ["Al bonded to 6 Ni and 4 Al, 0.0 Å deep: 72.25", "Ni bonded to 6 Al and 4 Ni, 0.2 Å deep: 852.50", "Al bonded to 8 Ni and 6 Al, 2.1 Å deep: 72.27", "Ni bonded to 8 Al and 6 Ni, 2.1 Å deep: 852.83"], "structure": {"about": "In Å, with z along the outward normal. The atoms with lines are numbered, and the rest of the species and the slab's nearest atoms follow.", "cell_ang": [[11.43, 0.0, 0.0], [-5.715, 8.082, 0.0], [0.0, 0.0, 19.0]], "atoms": ["Ti1 0.00 0.00 0.00", "Br2 1.75 -1.75 0.55", "Ni3 0.00 0.00 -2.26", "Al4 1.44 -2.04 -2.03", "Br 1.70 1.79 0.57", "Br -1.71 -1.79 0.57", "Br -1.75 1.75 0.55", "Al -1.43 0.00 -4.24", "Al 1.43 0.00 -4.24", "Ni 2.86 -4.04 -2.36", "Ni 0.00 -4.04 -2.37", "Al -1.44 -2.04 -2.03", "Al -1.44 2.05 -2.03", "Al 1.44 2.04 -2.03", "Ni 2.89 0.00 -2.36", "Ni 2.84 -2.02 -4.22", "Ni 0.00 -2.01 -4.21", "Ni 0.00 2.01 -4.21", "Al 4.32 -2.03 -2.15", "Ni -2.89 0.00 -2.36", "Al 1.42 -4.04 -4.25"]}, "run_times": ["the ground state of a slab in VASP, in PBEsol and then RPBE and then r²SCAN (69 atoms): 1,296 s on 16 vCPUs (AMD EPYC).", "a core hole of a slab in VASP, in PBEsol and then RPBE and then r²SCAN, 4 runs (69 atoms): 938 to 1,445 s each on 16 vCPUs (AMD EPYC, Intel Xeon)."]}